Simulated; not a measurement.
{"formula": "CuSbTeO6", "space_group": "P-31c", "property": "Mössbauer parameters", "of": {"nucleus": "121Sb"}, "method": {"name": "r²SCAN", "program": "dft", "known_error": "In our tests its isomer shifts missed 16 measured ones by 0.5 mm/s on average, and its quadrupole couplings missed 83 measured ones of various elements, three of them Sb's, by 10% in the median."}, "notes": ["The isomer shift is against InSb, from the density at the nucleus by a straight line that is fitted to the measured shifts of 16 sites. In our tests that line put InSb itself at +0.47 mm/s, and not at zero. How well it ranks similar crystals hasn't been tested.", "Spin–orbit coupling is left out, which can move the gradients at and beside Sb and Te. In our tests it moved some heavy elements' by next to nothing, and Bi's in Bi₂Se₃ by over half."], "caution": "The crystal's structure or ground state is in some doubt; see the notes after the results.", "values": {"sites": {"Sb": {"isomer_shift_mm_per_s": 6.95, "quadrupole_coupling_mm_per_s": -3.01, "Vzz_1e21_V_per_m2": 6.86, "asymmetry": 0, "Vzz_axis": "along c"}}}, "structure": {"cell": {"a": 5.21, "c": 9.455}, "sites": [["Cu", "2b", 0, 0, 0], ["Sb", "2c", "1/3", "2/3", 0.25], ["Te", "2d", "2/3", "1/3", 0.25], ["O", "12i", 0.0079, 0.3694, 0.6366]], "relaxed_in": "r²SCAN+U (U = 3 eV on Cu)", "starting_structure": "a calculated one from the Alexandria database"}, "ground_state": {"method": "r²SCAN+U", "program": "dft", "energy_above_hull_meV_per_atom": 104, "magnetic_order": "none"}, "notes_on_the_results": {"notes": ["The parameters are for atoms at rest. Velocities are for the γ ray of 37.13 keV. They are calculated without the U, on the structure that r²SCAN+U gave. The coupling is eQVzz, for the ground level's tabulated quadrupole moment Q of −543 mb (Stone, IAEA, INDC(NDS)-0833, 2021).", "By Löwdin's projections, Sb's valence shell holds 1.04 s and 1.75 p electrons, of which the p orbital along the axis of Vzz holds 0.56 electrons, and the two across it 0.59 each on average. These counts move charge from anions to cations, so they compare only between sites with like neighbours, and to about 0.03 electron. In our tests an imbalance of under 0.2 electron followed the gradient poorly. In a few test crystals an s electron was worth about −19 mm/s of shift, and a p electron +1.", "The remaining notes are on the crystal's structure and ground state.", "The crystal comes out as a metal with its U, which suits insulators: a U favours moments, and an order of charges or orbitals that would open a gap can be missed."]}, "run_times": {"this_property": ["r²SCAN single point (18 atoms, 48 k-points): 11 s on 4 vCPUs (AMD EPYC).", "r²SCAN single point (18 atoms, 600 k-points): 9 s on 16 vCPUs (AMD EPYC).", "r²SCAN single point with electric field gradients, 2 runs (18 atoms): 12 s (600 k-points) and 17 s (1,008 k-points) on 16 vCPUs (AMD EPYC).", "r²SCAN single point (18 atoms, 600 k-points): 17 s on 16 vCPUs (AMD EPYC).", "Together these used 15 vCPU-minutes."]}}